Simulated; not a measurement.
{"formula": "SrPuO2(SeO3)2", "space_group": "P-1", "property": "effective masses", "method": {"name": "r²SCAN without spin–orbit coupling or phonons, as the bare bands' conductivity masses, averaged over each edge's carriers at 300 K", "program": "The DFT code and BoltzTraP2 26.3.1"}, "notes": ["A carrier's mass is the harmonic mean over directions.", "The distance to the next band is the least at one k-point, among the states within 0.1 eV of the edge.", "A density-of-states mass is that of one band with both spins which would hold as many carriers.", "The moments are held in their order, which a real crystal may have lost at 300 K. Another order, even of nearly the same energy, can halve or double a heavy mass.", "Values are capped at 50 mₑ. A heavier mass is only rough, and the interpolation's noise can make it far too light.", "In reality an actinide's 5f bands are much changed by spin–orbit coupling and by correlation, which are left out, so the figures for any edge that is made of them are only a rough guide.", "Coordinates of k are in the reciprocal axes of the conventional cell.", "The remaining notes are on the crystal's structure and ground state.", "A partly filled 5f shell has several states in r²SCAN, and a calculation can end in one that is up to 0.1 eV per atom above the lowest, with another gap and another ranking of the magnetic orders.", "r²SCAN puts the filled 5f levels of plutonium too high and the empty ones too low, so the real gap may be much wider than r²SCAN's, as it was by 1.5 to 2 eV in our tests of three dioxides.", "r²SCAN can choose the wrong magnetic order, or give one to a crystal that really has none."], "caution": "Some of these results are doubtful; see the notes after them.", "structure": {"cell": {"a": 5.785, "b": 6.771, "c": 11.297, "alpha": 104.9, "beta": 94.7, "gamma": 108.97}, "sites": [["Sr", "2i", 0.165, 0.2539, 0.444], ["Pu", "2i", 0.3346, 0.7412, 0.8348], ["Se", "2i", 0.2022, 0.1947, 0.8777], ["Se", "2i", 0.2243, 0.692, 0.3429], ["O", "2i", 0.0563, 0.5148, 0.6534], ["O", "2i", 0.077, 0.6694, 0.9065], ["O", "2i", 0.1688, 0.9789, 0.7514], ["O", "2i", 0.1845, 0.8994, 0.4463], ["O", "2i", 0.381, 0.4138, 0.8392], ["O", "2i", 0.4079, 0.187, 0.2401], ["O", "2i", 0.4196, 0.6202, 0.4252], ["O", "2i", 0.4129, 0.136, 0.9665]], "relaxed_in": "r²SCAN", "starting_structure": "a guess, made by putting other elements into another crystal's structure, and relaxing or resizing it with learned potentials"}, "values": {"electron_mass_mₑ": 39, "electron_masses_by_direction_mₑ": {"at 7° from b": 16, "at 9° from [111]": "over 50", "at 29° from [10−1]": "over 50"}, "electron_density_of_states_mass_mₑ": 11, "effective_density_of_conduction_states_at_300_K_per_cm3": 9.8e+20, "conduction_bottom_at": "zone-boundary point k = (0.5, 0, −0.5)", "distance_to_the_next_conduction_band_of_its_spin_eV": 0.02, "distance_to_the_conduction_bottom_of_the_other_spin_eV": 0.33, "hole_mass_mₑ": 7.6, "hole_masses_by_direction_mₑ": {"at 9° from c": 5.2, "at 9° from the normal to the bc plane": 7.4, "at 17° from b": 15}, "hole_density_of_states_mass_mₑ": 6.3, "effective_density_of_valence_states_at_300_K_per_cm3": 4e+20, "valence_top_at": "zone-boundary point k = (0, 0.5, −0.5)", "distance_to_the_next_valence_band_of_its_spin_eV": 0.0, "distance_to_the_valence_top_of_the_other_spin_eV": 0.05}, "ground_state": {"method": "r²SCAN", "program": "dft", "energy_above_hull_meV_per_atom": 32, "magnetic_order": "ferromagnetic", "kind_of_order_is_decided_in_this_method": false}, "notes_on_the_results": {"notes": ["Electrons, whose edge lies at the zone-boundary point k = (0.5, 0, −0.5): 16.4 mₑ at 7° from b, 81 at 9° from [111] and 250 at 29° from [10−1], with a harmonic mean of 38.7. Their density-of-states mass, that of one band with both spins which would hold as many carriers as all their valleys do, is 11.5 mₑ. At the edge's own wavevector, the next band of its spin lies 0.05 eV higher. Among the states within 0.1 eV of the edge, that vertical distance falls to about 0.02 eV. The other spin's edge lies about 0.33 eV higher.", "The gap of these bands, 1.37 eV, is well under HSE06's, 2.56, so their edges may be other states than the real ones, or have other shapes.", "The remaining notes are on the crystal's structure and ground state.", "The ground state's moments on plutonium are the spins alone, without the orbital moments that spin–orbit coupling brings. The real moments on plutonium, and their order, may be quite different, or they may vanish.", "The magnetic order is undecided, since the lowest states are too close to rank with confidence."], "on_the_method": {"known_error": "We have no test on magnets or on bands as narrow as its electrons' and holes', whose masses depend strongly on the functional, and whose real carriers often hop as small polarons."}}, "run_times": {"this_property": ["r²SCAN single point with band energies, 6 runs (24 atoms, 120 k-points, spin-polarised): from 2.3 min (bands at 1 k-point) to 7.5 min (bands at 320 k-points) on 16 vCPUs (Intel Xeon), summing to 35 min.", "BoltzTraP2, band interpolation and Boltzmann transport (24 atoms, 18 bands, 551 irreducible k-points): 13 s on 4 vCPUs (AMD EPYC).", "Together these used 9.3 vCPU-hours."]}}